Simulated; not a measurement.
{"formula": "C7H5Cl2O2Re", "space_group": "P2_1/m", "property": "band gap under pressure", "method": {"name": "r²SCAN+rVV10, from cells of slightly less and more volume with the shape and atoms relaxed, at 0 K", "program": "dft", "known_error": "In our tests of r²SCAN on nine mostly stiff crystals without moments, the gap's dE/d ln V was on average 1.0 eV from the measured one and its dE/dP 7 meV per GPa, though a soft crystal's error per GPa can be many times that."}, "notes": ["Its molecules, chains or layers are only weakly bound to one another, so the modulus, and any slope per GPa, is rough.", "The slopes leave out spin–orbit coupling, which can change them.", "The remaining notes are on the crystal's structure and ground state.", "In a crystal of molecules, the gap in r²SCAN+rVV10 was typically 35 to 45% narrower than by G₀W₀ in our tests."], "caution": "Some of these results are doubtful; see the notes after them.", "values": {"gap_slope_with_pressure_meV_per_GPa": -57.4, "gap_slope_with_log_volume_eV": 0.71, "least_direct_gap_slope_with_log_volume_eV": 0.33, "hydrostatic_bulk_modulus_GPa": 12.4}, "structure": {"cell": {"a": 6.127, "b": 11.831, "c": 6.129, "beta": 106.59}, "sites": [["Re", "2e", 0.0247, 0.25, 0.4919], ["H", "2e", 0.632, 0.25, 0.6639], ["H", "4f", 0.098, 0.5656, 0.2395], ["H", "4f", 0.3364, 0.1367, 0.9259], ["C", "2e", 0.8152, 0.25, 0.7307], ["C", "4f", 0.0408, 0.6525, 0.2184], ["C", "4f", 0.1888, 0.1907, 0.8755], ["C", "4f", 0.1687, 0.6471, 0.7169], ["O", "4f", 0.2829, 0.585, 0.844], ["Cl", "4f", 0.3001, 0.1165, 0.418]], "relaxed_in": "r²SCAN+rVV10", "starting_structure": "a measured one from the Crystallography Open Database"}, "ground_state": {"method": "r²SCAN+rVV10", "program": "dft", "energy_above_hull_meV_per_atom": 233, "band_gap_eV": 2.02, "band_gap_with_spin_orbit_eV": 2.02, "magnetic_order": "none"}, "notes_on_the_results": {"notes": ["With 2% less and more volume (steps of 0.02 in ln V), and the shape and atoms relaxed, the pressure changes by +0.27 and −0.23 GPa, which is a bulk modulus of 12.4 GPa. Each 1% of volume changes a by 0.37%, b by 0.35% and c by 0.31%, and the angles too.", "The r²SCAN+rVV10 gap changes by −14 meV when squeezed and by +14 meV when stretched, so dE/d ln V is 0.71 eV and dE/dP is −57.4 meV per GPa.", "The least direct gap changes by −7 meV when squeezed and by +7 meV when stretched, so its dE/d ln V is 0.33 eV and its dE/dP is −26.5 meV per GPa.", "A slope of under 1 eV in the volume is within the method's error, so even its sign is unsure.", "The remaining notes are on the crystal's structure and ground state.", "Its volume ends 7% smaller than in the measured structure from which it began. The calculation leaves out thermal and zero-point expansion."]}, "run_times": {"this_property": ["r²SCAN+rVV10 relaxation in a fixed cell, 9 runs (34 atoms, 108 k-points): from 11 s (1 step) to 46 s (5 steps) on 16 vCPUs, summing to 3.9 min.", "r²SCAN+rVV10 single point with band energies, 3 runs (34 atoms, bands at 37 k-points): from 6 s (18 k-points) to 9 s (20 k-points) on 16 vCPUs (AMD EPYC), summing to 23 s.", "Together these used 68 vCPU-minutes."]}}